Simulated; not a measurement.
{"formula": "BiMnO3", "space_group": "Pnma", "property": "phonon spectrum", "method": {"name": "harmonic phonons by finite displacements in r²SCAN+U", "program": "The DFT code for the forces and phonopy 4.13 for the interpolation, with our own scripts for the force constants and sums", "known_error": "In our tests of r²SCAN on magnetic insulators, mostly with a U, the highest optical frequency at Γ, without any longitudinal shift, was typically 1% from the measured one and at worst 35% (17 crystals), and the entropy, which lacks the spins' part, up to 22% too low (4)."}, "notes": ["The force constants are from frozen waves at 8 distinct wavevectors, on a superlattice that is at least 11 Å across.", "The LO–TO splitting is from Born charges and ε∞ found by perturbation theory with PBEsol+U, on the crystal as relaxed in PBEsol+U, with a U of 3.9 eV on Mn, so the longitudinal modes and the highest frequency are less sure than the rest.", "The optical frequencies at Γ are without the shift of the longitudinal modes.", "The sums over the modes are given whether or not the crystal survives to each temperature, and leave out anharmonicity, thermal expansion and the spins' part.", "An instability between the calculated wavevectors could be missed, as could a weak one to a uniform strain.", "The Debye temperature is that of a Debye spectrum with the same mean frequency, and can lie far from the usual one, which rests on the sound waves.", "The dispersion's lines are in the reciprocal axes of the conventional cell, and run from Γ up to the wave that doubles the primitive cell. A point with * is interpolated, which is least sure for the lowest branches, and can make a real mode imaginary. At ζ = 0 the longitudinal modes have their shift for that direction.", "Wavevectors q are in the reciprocal axes of the conventional cell.", "The vibrations are calculated without spin–orbit coupling, which can shift them with such heavy atoms.", "The remaining notes are on the crystal's structure and ground state.", "In our tests on oxides, the gap in r²SCAN with a U missed measured ones by 0.5 eV on average, and was about as often too wide as too narrow.", "r²SCAN+U can choose the wrong magnetic order, or give one to a crystal that really has none."], "structure": {"cell": {"a": 5.671, "b": 7.669, "c": 5.569}, "sites": [["Bi", "4c", 0.0389, 0.25, 0.4972], ["Mn", "4a", 0, 0, 0], ["O", "4c", 0.4715, 0.25, 0.6014], ["O", "8d", 0.2116, 0.5457, 0.6713]], "relaxed_in": "r²SCAN+U (U = 1.7 eV on Mn)", "starting_structure": "a calculated one from the Materials Project"}, "values": {"has_imaginary_modes": false, "highest_frequency_cm-1": 596, "optical_frequencies_at_gamma_cm-1": [59, 67, 68, 72, 75, 76, 80, 97, 100, 116, 123, 132, 145, 170, 184, 189, 211, 222, 222, 236, 242, 243, 252, 255, 255, 265, 269, 272, 275, 287, 289, 299, 307, 324, 330, 331, 344, 346, 378, 379, 380, 385, 398, 435, 435, 448, 461, 470, 482, 487, 510, 515, 520, 526, 527, 529, 540], "highest_longitudinal_frequency_at_gamma_cm-1": 596, "frequencies_at_zone_boundary_cm-1": {"q = (0, 1/2, 1/2)": [33, 33, 57, 57, 67, 67, 82, 82, 90, 90, 93, 93, 152, 152, 170, 170, 177, 177, 184, 184, 200, 200, 212, 212, 240, 240, 261, 261, 269, 269, 284, 284, 296, 296, 302, 302, 344, 344, 347, 347, 393, 393, 393, 393, 414, 414, 415, 415, 436, 436, 464, 464, 477, 477, 523, 523, 558, 558, 566, 566], "q = (1/2, 0, 0)": [45, 45, 59, 59, 74, 74, 76, 76, 79, 79, 97, 97, 149, 149, 166, 166, 166, 166, 194, 194, 202, 202, 206, 206, 226, 226, 237, 237, 245, 245, 268, 268, 327, 327, 334, 334, 344, 344, 366, 366, 380, 380, 383, 383, 385, 385, 406, 406, 460, 460, 469, 469, 509, 509, 516, 516, 545, 545, 587, 587], "q = (0, 0, 1/2)": [47, 47, 58, 58, 69, 69, 80, 80, 83, 83, 106, 106, 120, 120, 146, 146, 184, 184, 185, 185, 205, 205, 209, 209, 236, 236, 248, 248, 276, 276, 298, 298, 302, 302, 328, 328, 341, 341, 350, 350, 352, 352, 379, 379, 391, 391, 423, 423, 460, 460, 474, 474, 507, 507, 520, 520, 550, 550, 559, 559], "q = (1/2, 0, 1/2)": [52, 52, 64, 64, 64, 64, 66, 66, 77, 77, 127, 127, 155, 155, 164, 164, 168, 168, 193, 193, 196, 196, 200, 200, 229, 229, 238, 238, 262, 262, 283, 283, 296, 296, 307, 307, 354, 354, 359, 359, 372, 372, 384, 384, 394, 394, 412, 412, 445, 445, 488, 488, 515, 515, 529, 529, 533, 533, 558, 558], "q = (0, 1/2, 0)": [54, 54, 56, 56, 60, 60, 83, 83, 94, 94, 103, 103, 121, 121, 143, 143, 189, 189, 215, 215, 220, 220, 232, 232, 234, 234, 253, 253, 255, 255, 275, 275, 310, 310, 313, 313, 346, 346, 346, 346, 377, 377, 390, 390, 404, 404, 440, 440, 440, 440, 465, 465, 502, 502, 502, 502, 540, 540, 568, 568], "q = (1/2, 1/2, 0)": [57, 57, 57, 57, 69, 69, 69, 69, 93, 93, 93, 93, 154, 154, 154, 154, 175, 175, 175, 175, 222, 222, 222, 222, 239, 239, 239, 239, 268, 268, 268, 268, 320, 320, 320, 320, 349, 349, 349, 349, 376, 376, 376, 376, 426, 426, 426, 426, 450, 450, 450, 450, 489, 489, 489, 489, 575, 575, 575, 575], "q = (1/2, 1/2, 1/2)": [59, 59, 59, 59, 68, 68, 68, 68, 102, 102, 102, 102, 149, 149, 149, 149, 171, 171, 171, 171, 204, 204, 204, 204, 239, 239, 239, 239, 276, 276, 276, 276, 299, 299, 299, 299, 362, 362, 362, 362, 385, 385, 385, 385, 416, 416, 416, 416, 441, 441, 441, 441, 513, 513, 513, 513, 556, 556, 556, 556]}, "dispersion_cm-1": {"(ζ, 0, 0)": {"ζ = 0": [0, 0, 0, 59, 67, 68, 72, 75, 76, 82, 97, 100, 116, 132, 145, 170, 172, 184, 189, 211, 222, 227, 236, 242, 243, 252, 255, 255, 269, 272, 274, 275, 287, 289, 307, 324, 330, 330, 344, 346, 378, 378, 379, 385, 393, 398, 435, 435, 448, 461, 476, 482, 487, 510, 515, 520, 526, 527, 540, 596], "ζ = 1/4*": [34, 37, 49, 63, 68, 72, 74, 76, 80, 85, 93, 96, 118, 143, 152, 166, 172, 177, 193, 203, 210, 213, 224, 224, 234, 240, 241, 243, 254, 258, 272, 273, 312, 316, 326, 330, 333, 340, 342, 357, 372, 377, 383, 388, 389, 392, 419, 427, 453, 467, 477, 479, 490, 510, 512, 512, 536, 549, 555, 596], "ζ = 1/2": [45, 45, 59, 59, 74, 74, 76, 76, 79, 79, 97, 97, 149, 149, 166, 166, 166, 166, 194, 194, 202, 202, 206, 206, 226, 226, 237, 237, 245, 245, 268, 268, 327, 327, 334, 334, 344, 344, 366, 366, 380, 380, 383, 383, 385, 385, 406, 406, 460, 460, 469, 469, 509, 509, 516, 516, 545, 545, 587, 587]}, "(0, ζ, 0)": {"ζ = 0": [0, 0, 0, 59, 68, 72, 75, 76, 80, 97, 100, 116, 123, 132, 145, 162, 170, 186, 189, 211, 222, 222, 236, 242, 243, 252, 255, 255, 265, 269, 272, 275, 289, 299, 307, 322, 324, 330, 331, 344, 346, 379, 380, 385, 398, 428, 435, 435, 448, 461, 470, 482, 488, 510, 515, 526, 527, 529, 540, 563], "ζ = 1/4*": [27, 34, 54, 61, 62, 71, 71, 81, 86, 93, 94, 116, 123, 129, 136, 164, 174, 190, 202, 207, 213, 225, 235, 236, 237, 255, 259, 259, 263, 265, 267, 273, 300, 306, 306, 315, 332, 336, 338, 339, 369, 378, 379, 384, 398, 435, 436, 436, 442, 461, 464, 469, 492, 501, 507, 514, 533, 538, 558, 566], "ζ = 1/2": [54, 54, 56, 56, 60, 60, 83, 83, 94, 94, 103, 103, 121, 121, 143, 143, 189, 189, 215, 215, 220, 220, 232, 232, 234, 234, 253, 253, 255, 255, 275, 275, 310, 310, 313, 313, 346, 346, 346, 346, 377, 377, 390, 390, 404, 404, 440, 440, 440, 440, 465, 465, 502, 502, 502, 502, 540, 540, 568, 568]}, "(0, 0, ζ)": {"ζ = 0": [0, 0, 0, 59, 67, 68, 72, 75, 76, 80, 97, 100, 123, 132, 145, 170, 174, 184, 189, 211, 222, 222, 236, 242, 243, 255, 255, 265, 269, 271, 275, 287, 289, 299, 304, 307, 324, 330, 331, 344, 346, 378, 379, 380, 385, 434, 435, 443, 448, 461, 470, 482, 487, 515, 520, 526, 527, 529, 540, 540], "ζ = 1/4*": [30, 34, 56, 66, 70, 70, 71, 78, 80, 86, 93, 94, 109, 134, 155, 171, 171, 182, 190, 192, 205, 208, 222, 234, 243, 246, 247, 259, 265, 279, 292, 296, 298, 303, 308, 318, 319, 335, 341, 345, 350, 370, 378, 379, 393, 421, 428, 435, 442, 469, 472, 483, 489, 508, 511, 528, 541, 543, 544, 556], "ζ = 1/2": [47, 47, 58, 58, 69, 69, 80, 80, 83, 83, 106, 106, 120, 120, 146, 146, 184, 184, 185, 185, 205, 205, 209, 209, 236, 236, 248, 248, 276, 276, 298, 298, 302, 302, 328, 328, 341, 341, 350, 350, 352, 352, 379, 379, 391, 391, 423, 423, 460, 460, 474, 474, 507, 507, 520, 520, 550, 550, 559, 559]}}, "density_of_states": {"bin_width_cm-1": 40, "percent_of_modes": [1, 12, 7, 5, 8, 10, 9, 7, 7, 9, 6, 6, 6, 6, 3]}, "mean_frequency_cm-1": 283, "mean_frequency_by_element_cm-1": {"Bi": 92, "Mn": 269, "O": 352}, "debye_temperature_of_the_mean_frequency_K": 543, "widest_gap_cm-1": 0, "zero_point_energy_meV_per_atom": 52.7, "vibrational_free_energy_meV_per_atom": {"50 K": 52, "100 K": 50, "200 K": 37, "298 K": 16, "600 K": -88, "1000 K": -283}, "vibrational_entropy_J_per_K_mol_atoms": {"50 K": 2.6, "100 K": 7.4, "200 K": 16.9, "298 K": 24.5, "600 K": 40.3, "1000 K": 52.7}, "isochoric_heat_capacity_J_per_K_mol_atoms": {"50 K": 4.5, "100 K": 9.9, "200 K": 17.4, "298 K": 20.8, "600 K": 23.8, "1000 K": 24.5}, "isochoric_specific_heat_at_298_K_J_per_g_K": 0.334, "mean_on_site_force_constant_N_per_m": {"Bi": 153, "Mn": 278, "O": 133}, "rms_displacement_along_one_axis_at_298_K_Å": {"Bi": 0.087, "Mn": 0.068, "O": 0.094}, "rms_displacement_along_one_axis_at_0_K_Å": {"Bi": 0.033, "Mn": 0.038, "O": 0.061}, "rms_displacement_by_axis_at_298_K_Å": {"Bi": {"a": 0.082, "b": 0.098, "c": 0.081}, "Mn": {"a": 0.067, "b": 0.063, "c": 0.073}, "O": {"a": 0.092, "b": 0.095, "c": 0.095}}}, "measured": ["Measured on BiMnO3 (monoclinic distorted perovskite, C2/c): highest zone-centre phonon 628 cm⁻¹ (single crystal, 10 K, infrared reflectivity).", "Measured on MnBiO3 (C2/c): highest zone-centre phonon 637.4 cm⁻¹ (300 K, Raman scattering)."], "ground_state": {"method": "r²SCAN+U", "program": "dft", "energy_above_hull_meV_per_atom": 32, "magnetic_order": "ferromagnetic"}, "notes_on_the_results": {"notes": ["The zone's boundary is listed only where a wave doubles the cell. The softest mode there has 87% of its kinetic energy on Bi and 11% on O. Bi moves furthest.", "The spectrum has no gap wider than 6 cm⁻¹.", "The forces are those of its calculated ferromagnetic order at 0 K.", "The remaining notes are on the crystal's structure and ground state.", "Another structure of this formula, one from the Materials Project in space group C2/c, lies 11 meV per atom below the crystal."]}, "run_times": {"this_property": ["r²SCAN+U single point, 81 runs (spin-polarised): from 31 s (20 atoms, 256 k-points) to 4.9 min (40 atoms, 128 k-points) on 16 vCPUs (AMD EPYC), summing to 3.9 h.", "PBEsol+U single point, 5 runs (20 atoms, spin-polarised): from 8 s (24 k-points, light settings) to 29 s (150 k-points) on 4 vCPUs (AMD EPYC), summing to 71 s.", "PBEsol+U single point (20 atoms, 192 k-points, spin-polarised): 16 s on 16 vCPUs (AMD EPYC).", "PBEsol+U search for the lowest filling of the orbitals, 2 runs (20 atoms, 18 k-points, spin-polarised, light settings): 10 to 11 s each on 4 vCPUs (AMD EPYC).", "PBEsol+U relaxation (20 atoms, 72 k-points, spin-polarised, 7 steps): 16 s on 16 vCPUs (AMD EPYC).", "PBEsol+U single point with band energies, 4 runs (20 atoms, 150 k-points, spin-polarised): from 13 s (bands at 12 k-points) to 27 s (bands at 117 k-points) on 16 vCPUs (AMD EPYC), summing to 74 s.", "PBEsol+U DFPT permittivity and Born charges with their ground state (20 atoms, 150 k-points, further k-points of its own for the field's response, spin-polarised): 3.7 min on 16 vCPUs (AMD EPYC).", "phonopy, phonon spectrum and thermal properties from given force constants (20 atoms): 4 s on 4 vCPUs (AMD EPYC).", "phonopy, phonon density of states from given force constants (20 atoms): 2 s on 4 vCPUs (AMD EPYC).", "phonopy, phonon dispersion from given force constants (20 atoms): 2 s on 4 vCPUs (AMD EPYC).", "Together these used 65 vCPU-hours."]}}